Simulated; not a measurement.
{"formula": "Pd8In2Se", "space_group": "Immm", "property": "optical response and colour of a metal", "method": {"name": "r²SCAN", "program": "dft", "known_error": "In our tests on 21 metals, its reflectance near 633 nm missed the measured one by 4 percentage points in the median, but by 19 to 28 in copper, TiN and AuAl₂, and in an earlier test by 38 in VN."}, "notes": ["The spectrum is that of independent particles, without local fields or spin–orbit coupling. The free electrons' damping isn't calculated, but taken as 0.1 eV. The transitions between bands are smeared by 0.1 eV, and their lifetimes, which would smooth peaks and dips, are left out.", "A reflectance is a flat surface's at normal incidence, and the colour is that of its mirror reflection in daylight. They and ε are means over polarisations. The film is free-standing and has that mean ε, and the sunlight is AM1.5G. The sphere is far smaller than the wavelength, and a value for a range is a mean over photon energy.", "The lowest plasmon is taken as the first energy at which ε₁ rises through zero with an ε₂ under 2, or under 5 if that zero is sharp."], "caution": "The crystal's structure or ground state is in some doubt; see the notes after the results.", "structure": {"cell": {"a": 4.598, "b": 5.733, "c": 13.728}, "sites": [["Pd", "4g", 0, 0.249, 0], ["Pd", "4i", 0, 0, 0.1859], ["Pd", "8l", 0, 0.2423, 0.3602], ["In", "4j", 0.5, 0, 0.3176], ["Se", "2b", 0, 0.5, 0.5]], "relaxed_in": "r²SCAN", "starting_structure": "a calculated one from the Alexandria database"}, "values": {"unscreened_plasma_energy_of_free_electrons_eV": 4.02, "least_unscreened_plasma_energy_over_polarisations_eV": 3.34, "polarisation_of_plasmon_and_onset": "along a", "lowest_plasmon_eV": null, "interband_onset_eV": null, "reflectance_percent": {"450 nm": 51, "550 nm": 57, "633 nm": 61, "650 nm": 61}, "permittivity_at_633_nm": {"ε1": -6.7, "ε2": 20}, "interband_ε2": {"0.5 eV": 59, "0.75 eV": 39, "1 eV": 32, "1.25 eV": 28, "1.5 eV": 26, "2 eV": 19, "3 eV": 10, "5 eV": 5.6}, "plasmonic_quality_−ε1/ε2_at_633_nm": 0.34, "colour_CIELAB": {"L*": 80, "a*": 0, "b*": 5, "C*": 5}, "sunlight_absorbed_by_an_opaque_piece_percent": 39, "daylight_through_a_10_nm_film_percent": 26, "width_of_hyperbolic_range_eV": 0.0, "absorption_of_a_small_sphere_in_water_um2_per_um3": {"400 to 700 nm": 20, "700 to 1350 nm": 5.1}, "mean_interband_ε2_from_800_to_2500_nm": 35}, "ground_state": {"method": "r²SCAN", "program": "dft", "energy_above_hull_meV_per_atom": 56, "magnetic_order": "none"}, "notes_on_the_results": {"notes": ["The free electrons' plasma energy is 4.02 eV (4.8 along a, 3.3 along b and 3.7 along c). The plasmon is given for light polarised along a, where the crystal conducts best. That polarisation's ε₁ first rises through zero at 3.48 eV, but with an ε₂ of 8.1 that is too damped to count as a plasmon. That polarisation has no plasmon up to 24 eV.", "For light polarised along a, the ε₂ of the transitions between bands is already over 1 at 0.3 eV, the lowest energy that is looked at, so no onset is given.", "At 633 nm, depending on the polarisation, it reflects 58% along a, 66% along b and 58% along c, a contrast of 8 points.", "The absorption of a small sphere of it in water has no strong, clear peak between 0.5 and 5 eV, but rises to 75 μm² per μm³ by 5 eV. The sphere's plasmon needs ε₁ near −3.5 and a small ε₂.", "From 0.98 eV to 1.59 eV, ε₁ is negative for one polarisation and positive for another, and that is the widest of several such stretches. But to count as hyperbolic it has to be larger in size than ε₂ in both, and no such range is 0.05 eV wide. Within that stretch it comes nearest at 1.20 eV, where ε is −17 + 22i along a, 9.1 + 31i along b and −3.2 + 33i along c.", "The remaining notes are on the crystal's structure and ground state.", "The crystal lies 56 meV per atom above another structure of this formula, one from the Materials Project in space group P4/mmm."]}, "run_times": {"this_property": ["r²SCAN single point with independent-particle optics (11 atoms, 320 k-points, 160-point k-mesh for the optics, 190 bands, k·p interpolation between the k-points): 4.0 min on 4 vCPUs (Intel Xeon)."]}}